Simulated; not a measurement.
{"series": "on Ge(100)-(2×1), with one OH and one H on each dimer, and every OH on the same side of the row: ZrL₄ binds at O–H and loses L as HL", "what_changes": "the ligand L", "about": "These values are gathered from the members' own records, and the series may have further members that aren't given here. A pair of members is compared in the methods that have both. The methods disagree on it if two put it in opposite orders, each by more than any stated margin, and it's otherwise too close to tell if one is within that margin. Signs are counted likewise. A percentage is null where the mean size is within the margin. Agreement between methods doesn't show that they're right.", "quantities": [{"quantity": "the adsorption energy, in eV", "methods_and_checks": [{"for": ["Cl"], "about": "Plane-wave PAW DFT on slabs in the DFT code, with no zero-point terms. A learned potential proposed the structures, r²SCAN+rVV10 converged them, and any other method is a single point on those. This sort of step missed our check against measurements. Against 4 measured apparent activation energies, of silanes with silica's OH and of water with Al–CH₃, with zero-point terms added, r²SCAN+rVV10 was off by 0.27 eV on average (31% of their mean size), and too low in 2. On the same structures the error was 0.26 eV (30%) in HSE06-D3(BJ), 0.28 eV (33%) in rev-vdW-DF2, 0.48 eV (56%) in RPBE. Of 5 differences over 0.3 eV between those cases, r²SCAN+rVV10 had the right sign in 3, and was off by 0.45 eV (55%) on average. One reference was measured in supercritical CO₂, and one is our slope through two measured rates. No barrier of a metal precursor, or on a nitride, was checked. As a rough test of energies, one molecule's ligand exchanges in r²SCAN+rVV10 released this share of a whole cycle's measured heat, which includes the film's condensation: 72% for Al₂O₃. RPBE has no dispersion term, so can put a state that dispersion binds, as it does a large adsorbed molecule, far too high. The methods' agreement is therefore also counted without it."}, {"for": ["NMe₂"], "about": "Plane-wave PAW DFT on slabs in the DFT code, with no zero-point terms. A learned potential proposed the structures, r²SCAN+rVV10 converged them, and any other method is a single point on those. This sort of step missed our check against measurements. Against 4 measured apparent activation energies, of silanes with silica's OH and of water with Al–CH₃, with zero-point terms added, r²SCAN+rVV10 was off by 0.27 eV on average (31% of their mean size), and too low in 2. On the same structures the error was 0.26 eV (30%) in HSE06-D3(BJ), 0.28 eV (33%) in rev-vdW-DF2, 0.48 eV (56%) in RPBE. Of 5 differences over 0.3 eV between those cases, r²SCAN+rVV10 had the right sign in 3, and was off by 0.45 eV (55%) on average. One reference was measured in supercritical CO₂, and one is our slope through two measured rates. No barrier of a metal precursor, or on a nitride, was checked. As a rough test of energies, one molecule's ligand exchanges in r²SCAN+rVV10 released this share of a whole cycle's measured heat, which includes the film's condensation: 72% for Al₂O₃. RPBE has no dispersion term, so can put a state that dispersion binds, as it does a large adsorbed molecule, far too high. The methods' agreement is therefore also counted without it. A value “on a cluster” is a hybrid's on the slab, corrected to the named method on a cluster that is cut from it, and so isn't independent of that hybrid's."}], "members": [{"member": "Cl", "r²SCAN+rVV10": -1.63, "HSE06-D3(BJ)": -1.74, "rev-vdW-DF2": -1.4, "RPBE": -0.11, "ωB97M-V": -1.84}, {"member": "NMe₂", "r²SCAN+rVV10": -1.35, "HSE06-D3(BJ)": -1.36, "rev-vdW-DF2": -1.16, "RPBE": 0.62, "ωB97M-V on a cluster": -1.39}], "agreement": {"margin": 0.03, "all methods but RPBE and ωB97M-V on a cluster": {"on_each_member's_sign": {"agree": 2, "disagree": 0}, "on_each_pair's_order": {"agree": 1, "disagree": 0}}, "all methods": {"on_each_member's_sign": {"agree": 1, "disagree": 1}, "on_each_pair's_order": {"agree": 1, "disagree": 0}}, "HSE06-D3(BJ) against r²SCAN+rVV10": {"on_each_member's_sign": {"agree": 2, "disagree": 0}, "on_each_pair's_order": {"agree": 1, "disagree": 0}, "mean_difference": -0.06, "mean_absolute_difference_as_percent_of_the_mean_size": 4.0, "mean_absolute_difference_in_changes_between_members_as_percent_of_their_mean_size": 35.7}, "rev-vdW-DF2 against r²SCAN+rVV10": {"on_each_member's_sign": {"agree": 2, "disagree": 0}, "on_each_pair's_order": {"agree": 1, "disagree": 0}, "mean_difference": 0.21, "mean_absolute_difference_as_percent_of_the_mean_size": 14.1, "mean_absolute_difference_in_changes_between_members_as_percent_of_their_mean_size": 14.3}, "RPBE against r²SCAN+rVV10": {"on_each_member's_sign": {"agree": 1, "disagree": 1}, "on_each_pair's_order": {"agree": 1, "disagree": 0}, "mean_difference": 1.75, "mean_absolute_difference_as_percent_of_the_mean_size": 117.1, "mean_absolute_difference_in_changes_between_members_as_percent_of_their_mean_size": 160.7}}}, {"quantity": "the reaction energy, in eV", "methods_and_checks": [{"for": ["Cl"], "about": "Plane-wave PAW DFT on slabs in the DFT code, with no zero-point terms. A learned potential proposed the structures, r²SCAN+rVV10 converged them, and any other method is a single point on those. This sort of step missed our check against measurements. Against 4 measured apparent activation energies, of silanes with silica's OH and of water with Al–CH₃, with zero-point terms added, r²SCAN+rVV10 was off by 0.27 eV on average (31% of their mean size), and too low in 2. On the same structures the error was 0.26 eV (30%) in HSE06-D3(BJ), 0.28 eV (33%) in rev-vdW-DF2, 0.48 eV (56%) in RPBE. Of 5 differences over 0.3 eV between those cases, r²SCAN+rVV10 had the right sign in 3, and was off by 0.45 eV (55%) on average. One reference was measured in supercritical CO₂, and one is our slope through two measured rates. No barrier of a metal precursor, or on a nitride, was checked. As a rough test of energies, one molecule's ligand exchanges in r²SCAN+rVV10 released this share of a whole cycle's measured heat, which includes the film's condensation: 72% for Al₂O₃. RPBE has no dispersion term, so can put a state that dispersion binds, as it does a large adsorbed molecule, far too high. The methods' agreement is therefore also counted without it."}, {"for": ["NMe₂"], "about": "Plane-wave PAW DFT on slabs in the DFT code, with no zero-point terms. A learned potential proposed the structures, r²SCAN+rVV10 converged them, and any other method is a single point on those. This sort of step missed our check against measurements. Against 4 measured apparent activation energies, of silanes with silica's OH and of water with Al–CH₃, with zero-point terms added, r²SCAN+rVV10 was off by 0.27 eV on average (31% of their mean size), and too low in 2. On the same structures the error was 0.26 eV (30%) in HSE06-D3(BJ), 0.28 eV (33%) in rev-vdW-DF2, 0.48 eV (56%) in RPBE. Of 5 differences over 0.3 eV between those cases, r²SCAN+rVV10 had the right sign in 3, and was off by 0.45 eV (55%) on average. One reference was measured in supercritical CO₂, and one is our slope through two measured rates. No barrier of a metal precursor, or on a nitride, was checked. As a rough test of energies, one molecule's ligand exchanges in r²SCAN+rVV10 released this share of a whole cycle's measured heat, which includes the film's condensation: 72% for Al₂O₃. RPBE has no dispersion term, so can put a state that dispersion binds, as it does a large adsorbed molecule, far too high. The methods' agreement is therefore also counted without it. A value “on a cluster” is a hybrid's on the slab, corrected to the named method on a cluster that is cut from it, and so isn't independent of that hybrid's."}], "members": [{"member": "Cl", "r²SCAN+rVV10": -0.69, "HSE06-D3(BJ)": -0.83, "rev-vdW-DF2": -0.59, "RPBE": 0.36, "ωB97M-V": -0.89}, {"member": "NMe₂", "r²SCAN+rVV10": -1.5, "HSE06-D3(BJ)": -1.63, "rev-vdW-DF2": -1.4, "RPBE": -0.73}], "agreement": {"margin": 0.03, "all methods but RPBE": {"on_each_member's_sign": {"agree": 2, "disagree": 0}, "on_each_pair's_order": {"agree": 1, "disagree": 0}}, "all methods": {"on_each_member's_sign": {"agree": 1, "disagree": 1}, "on_each_pair's_order": {"agree": 1, "disagree": 0}}, "HSE06-D3(BJ) against r²SCAN+rVV10": {"on_each_member's_sign": {"agree": 2, "disagree": 0}, "on_each_pair's_order": {"agree": 1, "disagree": 0}, "mean_difference": -0.135, "mean_absolute_difference_as_percent_of_the_mean_size": 12.3, "mean_absolute_difference_in_changes_between_members_as_percent_of_their_mean_size": 1.2}, "rev-vdW-DF2 against r²SCAN+rVV10": {"on_each_member's_sign": {"agree": 2, "disagree": 0}, "on_each_pair's_order": {"agree": 1, "disagree": 0}, "mean_difference": 0.1, "mean_absolute_difference_as_percent_of_the_mean_size": 9.1, "mean_absolute_difference_in_changes_between_members_as_percent_of_their_mean_size": 0.0}, "RPBE against r²SCAN+rVV10": {"on_each_member's_sign": {"agree": 1, "disagree": 1}, "on_each_pair's_order": {"agree": 1, "disagree": 0}, "mean_difference": 0.91, "mean_absolute_difference_as_percent_of_the_mean_size": 83.1, "mean_absolute_difference_in_changes_between_members_as_percent_of_their_mean_size": 34.6}}}]}